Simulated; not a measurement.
{"formula": "Ti2Ni", "space_group": "Fd-3m", "property": "magnetic ground state among collinear orders", "method": {"name": "r²SCAN", "program": "dft", "known_error": "On metals with no moment on V to Ni or in an f shell in our tests, it told rightly whether a magnet has a net moment or is an antiferromagnet in 4 of 7, gave moments to 7 of 18 that have no magnetic order, and made weak magnets' moments several times too large."}, "notes": ["The moments are spins alone, and a site's is that within a sphere whose radius is about 0.4 of its atom's shortest bond.", "A label such as Ti2 counts that element's sites, in the structure's order."], "caution": "Some of these results are doubtful; see the notes after them.", "structure": {"origin_choice": 2, "cell": {"a": 11.24}, "sites": [["Ti", "16c", 0, 0, 0], ["Ti", "48f", 0.4385, 0.125, 0.125], ["Ni", "32e", 0.2165, 0.2165, 0.2165]], "relaxed_in": "r²SCAN", "starting_structure": "a measured one from the Crystallography Open Database"}, "values": {"magnetic_order": "ferromagnetic", "kind_of_order_is_decided_in_this_method": false, "net_moment_μB_per_formula_unit": 0.27, "magnetisation_T": 0.071, "site_moments_μB": {"Ti2": 0.11, "Ni": 0.04}, "spin_polarisation_at_fermi_level_percent": -15, "list_of_orders": [{"order": "parallel spins", "energy_meV_per_magnetic_atom": 0}, {"order": "no moments", "energy_meV_per_magnetic_atom": 1.3}]}, "ground_state": {"method": "r²SCAN", "program": "dft", "energy_above_hull_meV_per_atom": 0}, "notes_on_the_results": {"notes": ["By their coarse meshes of k-points, the list's energies can be several meV off.", "The polarisation is averaged over about 0.1 eV, and is negative since it favours the minority spin.", "The magnetic order is undecided, since the lowest states are too close to rank with confidence. The values are for one of them. DFT often gives a metal weak moments that the real one lacks, so this one's may not be real.", "This is the lowest state found from nine collinear starts. The list's distances and energies, per magnetic atom, are from rougher runs with fewer k-points, on the structure relaxed from parallel spins. With the full k-points, and relaxed only where that promised a gain, the best other state lies 1.3 meV per magnetic atom higher. The atoms that count as magnetic here are 3/4 of the Ti."]}}